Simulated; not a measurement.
{"formula": "Ag5Cl8", "space_group": "C2/m", "property": "magnetic ground state among collinear orders", "method": {"name": "r²SCAN+rVV10", "program": "dft", "known_error": "On oxides and halides that come out as metals without a U in our tests, it told rightly whether a magnet has a net moment or is an antiferromagnet in 25 of 44, and gave moments to 32 of 38 that have no magnetic order. Its competing phases and elements may have used any of our builds. Put on one zero, their energies agreed within 0.13 meV per atom in nine of ten, but about one magnetic run in fifty ended in another state."}, "notes": ["The moments are spins alone, and a site's is that within a sphere whose radius is about 0.4 of its atom's shortest bond.", "A label such as Ag1 counts that element's sites, in the structure's order.", "Without a U, r²SCAN+rVV10 can turn an insulating oxide or halide with moments into a metal.", "r²SCAN+rVV10 can give a metal moments that are too large, or that the real one lacks, and can choose the wrong order."], "caution": "Some of these results are doubtful; see the notes after them.", "values": {"magnetic_order": "ferromagnetic", "kind_of_order_is_decided_in_this_method": false, "net_moment_μB_per_formula_unit": 2.04, "magnetisation_T": 0.078, "site_moments_μB": {"Ag1": 0.07, "Ag2": 0.34, "Ag3": 0.05, "Cl1": 0.22, "Cl2": 0.23, "Cl3": 0.04}, "spin_polarisation_at_fermi_level_percent": -34, "list_of_orders": [{"order": "spins opposed in none of the Ag2–Ag2 pairs at 3.58 Å, all at 5.99 Å and all at 6.95 Å", "energy_meV_per_magnetic_atom": -1.2}, {"order": "parallel spins", "energy_meV_per_magnetic_atom": 0}, {"order": "spins opposed in none of the Ag2–Ag2 pairs at 3.58 Å, none at 5.99 Å and all at 6.95 Å", "energy_meV_per_magnetic_atom": 1.4}, {"order": "spins opposed in all of the Ag2–Ag2 pairs at 3.58 Å, all at 5.99 Å and all at 6.95 Å", "energy_meV_per_magnetic_atom": 26}]}, "structure": {"cell": {"a": 11.977, "b": 7.305, "c": 8.83, "beta": 128.32}, "sites": [["Ag", "2a", 0, 0, 0], ["Ag", "4h", 0, 0.2548, 0.5], ["Ag", "4i", 0.2714, 0, 0.0121], ["Cl", "4i", 0.0434, 0, 0.353], ["Cl", "4i", 0.4466, 0, 0.6422], ["Cl", "8j", 0.1936, 0.2454, 0.1488]], "relaxed_in": "r²SCAN+rVV10", "starting_structure": "a calculated one from the Alexandria database"}, "ground_state": {"method": "r²SCAN+rVV10", "program": "dft", "energy_above_hull_meV_per_atom": 30}, "notes_on_the_results": {"notes": ["By their coarse meshes of k-points, the list's energies can be several meV off.", "The polarisation is averaged over about 0.1 eV, and is negative since it favours the minority spin.", "The magnetic order is undecided, since the lowest states are too close to rank with confidence. One of them has opposed spins and no net moment, and the values are for another.", "No state is clearly lower than this one, of those found from 17 collinear starts. The list's distances and energies, per magnetic atom, are from rougher runs with fewer k-points, on the structure relaxed from parallel spins. With the full k-points, and relaxed only where that promised a gain, the best other state lies 0.5 meV per magnetic atom lower. That is so slight that parallel spins are shown by convention. The list leaves out further states, from +28 up. The atoms that count as magnetic here are 2/5 of the Ag."]}}